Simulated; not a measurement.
{"what": "The passage of one HCl molecule from the gas through monolayer 1H-MoS₂ with a vacancy of one Mo and all its six S neighbours.", "series": ["Gases through monolayer 1H-MoS₂ with a vacancy of one Mo and all its six S neighbours (the gas changes)", "HCl through openings in monolayer 1H-MoS₂ (the opening changes)", "HCl through sheets with a vacancy of one metal and all its six chalcogen neighbours (the sheet changes)"], "method": "Plane-wave PAW DFT in VASP 6.6.1, with Gaussian smearing of 0.01 eV, and a correction of the energy for the cell's dipole. Structures, and every value that names no other method, are from r²SCAN+rVV10 on Γ alone, at its own lattice constant. Structures, paths and vibrations are on quicker settings (450 eV, coarser grids and softer datasets), and the values under energies are single points at 500 eV. At each minimum and top the next lower total moment was tried too. So was the next higher, if the free guest and the empty sheet have that much, if moments were opposed, or if the gap for turning a spin was under 1.2 eV. Where a low-lying state had two or more unpaired electrons on separate atoms, one start with those opposed was tried as well. The values of HSE06+D3(BJ), rev-vdW-DF2, RPBE+D3(0) are single points at those structures, from r²SCAN+rVV10's lowest spin state and any of another total within 0.4 eV, and not their own minima or saddles. D3 is added by the library dftd3, with no three-body term. Each value under energies includes the change that r²SCAN+rVV10 gave on a shifted 2×2 k-mesh. The periodic cell is neutral, with one guest, and the sheet free-standing, with no substrate or field. Spin is collinear, with no spin–orbit coupling. Energies are static, with no zero-point or thermal terms, except where they say so.", "search": "The learned potential PET-MAD-S 1.6 proposed the structures. It relaxed the gas from 36 random places and turns within the sheet, each at a fixed height and within 3.4 Å of the defect's middle, and from ten above it. From 4 of the lowest of those in which the gas and the sheet stayed whole, it pulled the gas out to both sides, which gave no whole way through. For its well, r²SCAN+rVV10 also relaxed the gas from just over that middle, in two turns. Minima were relaxed in r²SCAN+rVV10 with every atom free and the cell fixed. No way was tried on which the gas comes out in pieces or changes atoms with the sheet, and reactions weren't searched for, so a lower route or minimum may exist.", "lab_check": "This kind missed four of its five marks against measurements, in r²SCAN+rVV10, one of them only for want of two rates. The barriers out of bilayer silica's cage for Ar, Kr and Xe are 1% under, 11% over and 22% over those that we infer from release temperatures on Ru (Zhong et al., Adv. Funct. Mater. 29, 1806583), so their rise from Ar to Xe is 57% too steep. Ten wells on graphene are 19% deeper in all than values scaled from graphite's, and neon's twice as deep. Three wells' heights are within 4%. Of twelve measured limits on rates through perfect sheets, ten are met, and for two we have no rate. We found no measured barrier for a known vacancy, boundary or hole, so those are unchecked.", "known_errors": "The search can miss a lower path or minimum. Eight random cases were searched again, harder and from another seed: seven gave the same within 2 meV, and one a top 16% higher. In cells 1.8 times as large, three cases on graphene and h-BN had tops and wells within 7%. The other functionals are at the main one's lattice constant, so part of their spread is strain. In graphene and h-BN, RPBE gains about 0.8 eV for each Å by which the sheet's bonds lengthen in all, which can be most of a low barrier, and rev-vdW-DF2 a third of that. On the chalcogenides that turns the relaxations' noise into up to 0.01 eV, or all of helium's well. ", "definitions": "Energies count from the free, relaxed gas and the empty sheet, unless they say otherwise. The path runs from above the sheet to below it. A height is that of the gas's centre of mass over the sheet's middle plane, as that lies about the opening. A well is a minimum in which the gas is whole, and none of its atoms lies within 1.2 times their covalent radii's sum of one of the sheet's. A minimum that fails that test counts as bonded, but for a noble gas's. The energy that is simply called the well's is that of the lowest before the path's first hump, or where the faces are alike, of any deeper one after its last, whose mirror image would come first. One within the opening is any between the first and last humps, and can lie outside the sheet. The contacts are the shortest, and the tightest for the atoms' covalent radii, and needn't be whole shells. An element's widening is the mean move, away from the gas and within the sheet's plane, of its atom that is nearest to the gas and any up to 0.3 Å further. A tilt is the angle of the line from its Cl to its H from the upward normal.", "empty_sheet": {"cell": "Mo26S48", "lattice_constant_A": 3.176, "faces_are_alike": true, "widest_straight_channel_radius_to_the_nuclei_A": 3.09, "cell_moment_muB": {"r²SCAN+rVV10": 6.0, "HSE06+D3(BJ)": 6.0, "rev-vdW-DF2": 6.0, "RPBE+D3(0)": 6.0}, "largest_opposed_moments_in_the_atoms'_spheres_muB": {"HSE06+D3(BJ)": [1.12, -0.21]}, "gap_between_the_cells_levels_at_Γ_eV": {"r²SCAN+rVV10": 0.27, "HSE06+D3(BJ)": 0.69}, "about": "It was relaxed from the lowest form that an earlier search, in our DFT code, had found from starts near the plain cut. One whose atoms have hopped to other sites could be lower.", "largest_move_as_the_opening_relaxed_A": 0.31}, "free_gas": {"bonds_A": ["Cl–H 1.276"], "moment_muB": 0}, "outcome": "There is no barrier to give, as the learned potential found no way on which the gas came through whole and left the sheet's atoms in their places. DFT didn't test that. The search met a minimum in which the gas has broken, 3.48 eV under the free gas in r²SCAN+rVV10, which includes any change in the sheet's own form. The barrier to that wasn't calculated.", "energies": {"well_over_the_free_gas_eV": {"r²SCAN+rVV10": -0.233, "HSE06+D3(BJ)": -0.317, "rev-vdW-DF2": -0.217, "RPBE+D3(0)": -0.229}, "bonded_minimum_over_the_free_gas_eV": {"r²SCAN+rVV10": -3.48, "HSE06+D3(BJ)": -3.81, "rev-vdW-DF2": -3.58, "RPBE+D3(0)": -3.24}}, "agreement": {"well_over_the_free_gas": "The 4 functionals span 0.10 eV (43% of r²SCAN+rVV10's value), and agree on the sign."}, "well": {"height_A": 3.24, "from_the_axis_A": 0.19, "tilt_degrees": 99, "own_bonds_A": ["Cl–H 1.285"], "closest_contacts_A": ["H to S 2.53"], "bader_charge_e": -0.03, "largest_move_of_a_sheet_atom_A": 0.01, "cell_moment_muB": {"r²SCAN+rVV10": 6.0, "HSE06+D3(BJ)": 6.0, "rev-vdW-DF2": 6.0, "RPBE+D3(0)": 6.0}, "largest_opposed_moments_in_the_atoms'_spheres_muB": {"HSE06+D3(BJ)": [1.14, -0.26]}, "gap_between_the_cells_levels_at_Γ_eV": {"r²SCAN+rVV10": 0.26, "HSE06+D3(BJ)": 0.67}}, "bonded_minimum": {"height_A": -1.01, "from_the_axis_A": 1.19, "tilt_degrees": 56, "own_bonds_A": ["Cl–H 3.206"], "closest_contacts_A": ["Cl to Mo 2.36", "Cl to Mo 2.38", "H to Mo 1.86", "H to Mo 1.87"], "bader_charge_e": -0.98, "largest_move_of_a_sheet_atom_A": 0.24, "cell_moment_muB": {"r²SCAN+rVV10": 2.0, "HSE06+D3(BJ)": 0.0, "rev-vdW-DF2": 2.0, "RPBE+D3(0)": 2.0}, "largest_opposed_moments_in_the_atoms'_spheres_muB": {"r²SCAN+rVV10": [0.56, -0.21], "HSE06+D3(BJ)": [0.72, -0.68], "RPBE+D3(0)": [0.48, -0.12]}, "gap_between_the_cells_levels_at_Γ_eV": {"r²SCAN+rVV10": 0.27, "HSE06+D3(BJ)": 0.72}}, "structures": {"about": "Cartesian positions in Å, from r²SCAN+rVV10, of the guest and then of 24 of the sheet's atoms about its way.", "cell": [[14.29, 8.25, 0.0], [-14.29, 8.25, 0.0], [0.0, 0.0, 17.0]], "empty": ["Mo 3.09 -0.19 0.00", "S 4.69 -0.92 1.57", "S 4.69 -0.92 -1.57", "S -2.93 1.67 1.52", "S -2.93 1.67 -1.52", "Mo -1.40 2.75 0.00", "S -1.55 4.52 1.56", "S -1.55 4.52 -1.56", "Mo 1.40 2.75 0.00", "S 2.93 1.67 1.52", "S 2.93 1.67 -1.52", "S 1.55 4.52 1.56", "S 1.55 4.52 -1.56", "Mo -1.74 -2.59 0.00", "S 0.00 -3.36 1.51", "S 0.00 -3.36 -1.51", "Mo 1.74 -2.59 0.00", "S 3.16 -3.60 1.58", "S 3.16 -3.60 -1.58", "S -3.16 -3.60 1.58", "S -3.16 -3.60 -1.58", "S -4.69 -0.92 1.57", "S -4.69 -0.92 -1.57", "Mo -3.09 -0.19 0.00"], "well": ["Cl 0.01 0.17 3.25", "H 1.17 0.67 3.04", "Mo 3.09 -0.20 0.00", "S 4.69 -0.92 1.57", "S 4.69 -0.92 -1.57", "S -2.94 1.68 1.52", "S -2.93 1.67 -1.52", "Mo -1.40 2.75 0.00", "S -1.55 4.52 1.56", "S -1.55 4.52 -1.56", "Mo 1.40 2.76 0.00", "S 2.93 1.67 1.52", "S 2.93 1.67 -1.52", "S 1.55 4.52 1.56", "S 1.55 4.53 -1.57", "Mo -1.73 -2.59 0.00", "S 0.00 -3.37 1.51", "S 0.00 -3.36 -1.51", "Mo 1.74 -2.59 0.00", "S 3.16 -3.60 1.58", "S 3.16 -3.60 -1.57", "S -3.16 -3.60 1.58", "S -3.16 -3.60 -1.57", "S -4.69 -0.92 1.57", "S -4.69 -0.92 -1.57", "Mo -3.09 -0.19 0.00"], "bonded_minimum": ["Cl 0.00 1.25 -1.07", "H 1.62 -0.86 0.72", "Mo 3.15 -0.07 0.00", "S 4.71 -0.91 1.57", "S 4.72 -0.92 -1.56", "S -3.02 1.70 1.53", "S -3.15 1.70 -1.58", "Mo -1.57 2.69 -0.07", "S -1.55 4.48 1.52", "S -1.60 4.50 -1.59", "Mo 1.59 2.67 -0.04", "S 3.07 1.75 1.56", "S 3.16 1.73 -1.57", "S 1.55 4.49 1.53", "S 1.60 4.49 -1.58", "Mo -1.68 -2.57 -0.01", "S -0.03 -3.40 1.52", "S -0.02 -3.40 -1.53", "Mo 1.63 -2.58 -0.01", "S 3.10 -3.59 1.55", "S 3.12 -3.58 -1.56", "S -3.12 -3.60 1.56", "S -3.14 -3.59 -1.56", "S -4.70 -0.91 1.57", "S -4.72 -0.94 -1.57", "Mo -3.13 -0.14 -0.02"]}, "run_times": ["r²SCAN+rVV10 relaxations of the perfect sheet's unit in VASP, at eight lattice constants (3 atoms): 1,317 s on 8 vCPUs (AMD EPYC).", "r²SCAN+rVV10 relaxation in VASP, with any trials of other spin states, 5 runs (74 to 76 atoms): 7,431 to 20,125 s each on 32 vCPUs (AMD EPYC).", "r²SCAN+rVV10 relaxation in VASP, with any trials of other spin states (2 atoms): 515 s on 8 vCPUs (AMD EPYC).", "a search for resting places and paths, by the learned potential PET-MAD-S 1.6 (76 atoms): 451 s on 8 vCPUs (Intel Xeon).", "single points in VASP, with any trials of other spin states, by r²SCAN+rVV10, rev-vdW-DF2, RPBE+D3(0), 3 runs (74 to 76 atoms): 23,780 to 32,527 s each on 16 vCPUs (AMD EPYC).", "single points in VASP, with any trials of other spin states, by r²SCAN+rVV10, HSE06+D3(BJ), 3 runs (74 to 76 atoms): 23,038 to 38,927 s each on 32 vCPUs (AMD EPYC, Intel Xeon).", "the guest's vibrations by finite differences, in r²SCAN+rVV10, in VASP (2 atoms): 434 s on 8 vCPUs (AMD EPYC).", "single points in VASP, with any trials of other spin states, by r²SCAN+rVV10, rev-vdW-DF2, RPBE+D3(0) (2 atoms): 271 s on 8 vCPUs (AMD EPYC).", "single points in VASP, with any trials of other spin states, by r²SCAN+rVV10, HSE06+D3(BJ) (2 atoms): 186 s on 8 vCPUs (AMD EPYC).", "single points in VASP, with any trials of other spin states, by r²SCAN+rVV10 (2 atoms): 54 s on 8 vCPUs (AMD EPYC)."]}